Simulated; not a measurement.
{"formula": "CeInCl4", "space_group": "C2/c", "property": "orbital make-up of the electronic states", "method": {"name": "r²SCAN+U (U = 1 eV on Ce), with Löwdin's projections of the states", "program": "dft", "known_error": "We haven't tested it with a U on an f shell, and without a U another choice of orbitals often changes a share by 10 to 60% of itself, and typically moves a centre by 0.1 eV, or by 0.3 for an early metal's d and 0.7 for a metal's p."}, "notes": ["The DFT code projects the states on free atoms' orbitals, made orthogonal by Löwdin's method, and our own script averages over energy, so counts and shares are approximate.", "A shell's centre is the mean energy of the middle 80% of its filled states, over all its element's atoms, and its marks are the means around their 10% and 90% points. Its count includes its share of the bonds, so a formally empty shell has one too.", "Energies are from the valence-band top, and states are counted down to −12 eV, or −17 for Ce 5d, In 5s, In 5p and Cl 3p. A shell may have gaps between its marks, so its centre is a mean and needn't be a level. Weight in a distant band can pull a mark far out, and the centre too.", "The U lowers the filled states of the shell that it acts on and raises the empty ones, so these figures depend on its size.", "The shares of the highest filled and the lowest empty state are means over any states that are degenerate with them. Those within 0.3 eV can differ, since a flatter band nearby can outweigh that state.", "The rest of the states lies in shells that aren't named, such as most elements' outer s, or in no orbital, as between the atoms. Most metals' empty p shells aren't projected on, so their neighbours' counts and shares take in part of that weight.", "The d shell of Ce is wide enough to take in part of the neighbours' states, so its weight in the filled states can be too high.", "These states are calculated without spin–orbit coupling, which would split Ce 4f and In 5p.", "The remaining notes are on the crystal's structure and ground state.", "In our tests on UO₂, CeO₂ and CeF₃, the gap in r²SCAN+U was about 1 to 3 eV too narrow (against the measured gaps in Chen and Kaltsoyannis, J. Phys. Chem. C 126, 11426, 2022; Lukens et al., Chemical Science, 2023; and Itoh et al., Journal of Luminescence, 2009).", "r²SCAN+U can choose the wrong magnetic order, or give one to a crystal that really has none."], "caution": "The crystal's structure or ground state is in some doubt; see the notes after the results.", "values": {"filled_shells": {"Ce 5d": {"electrons_per_atom": 1.5, "centre_eV": null, "lower_mark_eV": null, "upper_mark_eV": -2.5}, "Ce 4f": {"electrons_per_atom": 1.2, "centre_eV": -0.16, "lower_mark_eV": -2.3, "upper_mark_eV": 0.0}, "In 5s": {"electrons_per_atom": 1.9, "centre_eV": -2.1, "lower_mark_eV": -4.6, "upper_mark_eV": -0.5}, "In 5p": {"electrons_per_atom": 0.7, "centre_eV": null, "lower_mark_eV": null, "upper_mark_eV": -0.7}, "Cl 3p": {"electrons_per_atom": 5.4, "centre_eV": -2.89, "lower_mark_eV": -4.0, "upper_mark_eV": -2.0}}, "shares_within_0.3_eV_of_the_valence_band_top_percent": {"Ce 4f": 100}, "shares_within_0.3_eV_of_the_conduction_band_bottom_percent": {"Ce 4f": 96, "Cl 3p": 2, "Ce 5d": 1, "the rest": 1}, "shares_of_the_highest_filled_state_percent": {"Ce 4f": 100}, "shares_of_the_lowest_empty_state_percent": {"Ce 4f": 95, "Ce 5d": 2, "Cl 3p": 2, "In 5p": 1, "the rest": 1}}, "structure": {"cell": {"a": 16.633, "b": 6.813, "c": 7.367, "beta": 107.57}, "sites": [["Ce", "4c", 0.25, 0.25, 0], ["In", "4e", 0, 0.2371, 0.25], ["Cl", "8f", 0.0963, 0.0892, 0.9689], ["Cl", "8f", 0.1882, 0.417, 0.6376]], "relaxed_in": "r²SCAN+U (U = 1 eV on Ce)", "starting_structure": "a calculated one from the Alexandria database"}, "ground_state": {"method": "r²SCAN+U", "program": "dft", "energy_above_hull_meV_per_atom": 50, "magnetic_order": "antiferromagnetic", "kind_of_order_is_decided_in_this_method": false}, "notes_on_the_results": {"notes": ["Part of Ce 5d lies far down, among the s bands, which pull its lower mark down to −15.1 eV, and can pull its centre too, which comes out at −4.88 eV, so neither is given as a value.", "Part of In 5p lies far down, among the s bands, which pull its lower mark down to −14.8 eV, and can pull its centre too, which comes out at −4.49 eV, so neither is given as a value.", "The remaining notes are on the crystal's structure and ground state.", "The magnetic order is undecided, since the lowest states are too close to rank with confidence.", "The gap depends on the order: in r²SCAN+U and on the same k-points, another state, with a net moment of 1.0 μB per formula unit, has a gap that is 0.08 eV narrower.", "The electrons with a U may settle in several states, and this is the lowest that a search found in this cell."]}, "run_times": {"this_property": ["r²SCAN+U single point with density of states (12 atoms, 4×4×4 k-mesh, 648-point k-mesh for the density of states, spin-polarised): 3.4 min on 16 vCPUs (Intel Xeon)."]}}